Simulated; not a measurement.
{"formula": "ScAl3", "space_group": "P6_3/mmc", "property": "electron–phonon coupling and superconductivity", "method": {"name": "Harmonic phonons and their coupling to the electrons by linear response in r²SCAN, without spin–orbit coupling, and then the isotropic Eliashberg equations, with an assumed μ* of 0.13, the conventional value (arXiv:cond-mat/9604124), which we take at the phonons' root mean square energy", "program": "dft", "known_error": "In our tests on 39 superconductors it gave 0.3 to 5.5 times the measured transition temperature, and typically 1.3 times, on 20 its λ was typically 1.5 times the value inferred from experiment, and a few metals that hardly superconduct, or don't, got transitions of up to 12 K."}, "notes": ["The mesh of phonons stands for a supercell 12 Å wide. The electrons' smearing of 0.4 eV, with which the phonons were calculated, can hide a weak charge-density wave. For the sums over the Fermi surface, the phonons and their coupling were interpolated onto a much denser mesh.", "Our own script gets the gap at 0 K, which is Δ and not 2Δ, from the isotropic transition by Mitrović's fit, the coherence length from that gap, and the penetration depth from λ and the plasma energy, as means over directions for a crystal without defects."], "caution": "Some of these results are doubtful; see the notes after them.", "values": {"electron_phonon_coupling_lambda": 0.4, "lambda_by_the_element_that_moves": {"Sc": 0.13, "Al": 0.27}, "three_lowest_branches_share_of_lambda_percent": 34, "most_strongly_coupled_share_of_the_zone_that_gives_half_of_lambda_percent": 44, "superconducting_temperature_K": 0.43, "superconducting_temperature_at_other_mu_star_K": {"0.10": 1.0, "0.16": 0.14}, "superconducting_temperature_anisotropic_K": 0.71, "superconducting_temperature_by_mcmillans_formula_K": 0.51, "superconducting_temperature_by_allen_and_dynes_formula_K": 0.52, "superconducting_gap_meV": 0.066, "london_penetration_depth_nm": 46, "coherence_length_nm": 1400, "sommerfeld_coefficient_with_phonon_enhancement_mJ_per_K2_per_mol_of_formula_units": 5.5, "states_of_both_spins_at_fermi_level_per_eV_per_atom": 0.42, "plasma_energy_eV": 5.0, "root_mean_square_fermi_speed_1e6_m_per_s": 0.63, "coupling_weighted_logarithmic_mean_phonon_energy_meV": 24, "coupling_weighted_root_mean_square_phonon_energy_meV": 28, "lambda_times_mean_square_phonon_energy_meV2": 320, "phonon_energy_below_which_half_of_lambda_lies_meV": 28, "highest_phonon_energy_meV": 43}, "structure": {"cell": {"a": 5.849, "c": 4.645}, "sites": [["Sc", "2c", "1/3", "2/3", 0.25], ["Al", "6h", 0.8425, 0.685, 0.25]], "relaxed_in": "r²SCAN", "starting_structure": "a calculated one from the Alexandria database"}, "ground_state": {"method": "r²SCAN", "program": "dft", "energy_above_hull_meV_per_atom": 51, "magnetic_order": "none"}, "notes_on_the_results": {"notes": ["The anisotropic transition temperature is from equations that let the gap vary over the Fermi surface, and follow the density of states away from the Fermi level. At a quarter of that temperature, the middle 90% of the states at the Fermi level have gaps of 0.048 to 0.156 meV, a spread of 117% of their mean. With a transition under 1 K, that spread is unsure, and isn't among the values.", "With an eighth of the points on the mesh for the Fermi surface, λ comes out within 1%, and the transition within 0.1 K. The full mesh's density of states is within 3% of the converged one. The phonons' own mesh wasn't refined. At q = (0, 0, 0.5) and q = (0.5, 0, 0.5) in the reciprocal axes of the cell that is given, where a distortion would double the primitive cell, the phonons are merely interpolated, so an instability there could be missed.", "The remaining notes are on the crystal's structure and ground state.", "The crystal lies 51 meV per atom above another structure of this formula, one from the Materials Project in space group Pm-3m."]}, "run_times": {"this_property": ["r²SCAN single point, 2 runs (8 atoms): 4 s (80 k-points) and 7 s (891 k-points) on 4 vCPUs (Intel Xeon).", "r²SCAN relaxation (8 atoms, 392 k-points, 5 steps): 9 s on 4 vCPUs (Intel Xeon).", "r²SCAN DFPT electron–phonon coupling with its ground state, Boltzmann resistivity and Eliashberg equations (8 atoms, 324 k-points, 12-point q-mesh, 12,000-point fine k- and q-mesh): 11 min on 16 vCPUs (Intel Xeon).", "Together these used 2.9 vCPU-hours."]}}